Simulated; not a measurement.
{"step": "the N vacancy + H₂ → 2 H on its cations, in a cell of charge +1", "site": "a vacancy of N", "place": "6.0 Å into the Al₀.₂₅Ga₀.₇₅N from interface 1, the Ga face, (0001), of GaN under Al₀.₂₅Ga₀.₇₅N", "stack": "Al₀.₂₅Ga₀.₇₅N on GaN(0001)", "series": ["the reactions of one N vacancy (at N225, a vacancy of N) in a stack of Al₀.₂₅Ga₀.₇₅N on GaN(0001), by the reagent", "the step the N vacancy + H₂ → 2 H on its cations, in a cell of charge +1, at the N vacancy of Al₀.₂₅Ga₀.₇₅N in a stack of Al₀.₂₅Ga₀.₇₅N on GaN(0001), by its depth at interface 1, the Ga face, (0001), of GaN under Al₀.₂₅Ga₀.₇₅N"], "model": "The clean cell has 320 atoms and is 12.7 × 11.0 Å in the plane. It repeats 13 Å of GaN and 13 Å of Al₀.₂₅Ga₀.₇₅N, with no vacuum. The cell is a coherent (0001) superlattice of 13 Å of GaN and 13 Å of Al₀.₂₅Ga₀.₇₅N, with GaN's r²SCAN lattice constant in the plane (a = 3.184 Å). The Al₀.₂₅Ga₀.₇₅N is stretched by 0.7%. An alloy is ordered, so that each site's four neighbours have their sublattice's mean composition, and its band edges differ somewhat from a random one's. The stack has no carriers to screen its interfaces' polarisation charges, so each layer has a field, and there is no electron gas. It was built from the ideal lattices, and r²SCAN relaxed its atoms and its period.", "method": "Plane-wave PAW DFT in our DFT code, with waves that fade out about a cutoff of 510 eV and end at 561, the one k-point (¼, ¼, ¼) and 0.01 eV of Gaussian smearing. A model of springs sketched routes for this step, with its possible partners and the sides from which they meet. A learned potential followed those, and proposed 4 routes. The meta-GGA r²SCAN took a single point at each one's top, and relaxed the ends of each, with all atoms free in a fixed lattice. It ran a climbing-image nudged elastic band of five inner images on 3 of them, and the one with about the lowest top is given, with a preference for the named bonds and for low ends. The screened hybrid HSE06 then relaxed that route's ends and band again. The values in the double range-separated hybrid HISS are single points on HSE06's structures. A charge's periodic images are removed by this study's own solution of Komsa and Pasquarello's model for layered dielectrics. A band edge is the bulk's in the same functional, lined up by the potential in its layer. Every functional's start, top and end were solved with a search for lower electronic states. This is one step at one site of one model, and another mechanism can be lower. The energies have no vibrations, tunnelling or temperature.", "known_errors": "Against 10 measured activation energies of H₂'s reaction with dangling bonds and of the H's loss, with zero-point terms, HSE06 was 0.35 eV off on average (16% of their size). That missed our marks, but beat predicting no change between like cases. The others' mean misses were: HISS 0.36 eV (17%), r²SCAN 0.39 eV (18%). At the Si and Ge of a channel, its barriers counted from H₂ in the gas were on average 0.33 eV too low (21%), and its energies to free an H atom 0.48 eV too high (18%). Some of the measured barriers count from H₂ dissolved in the oxide, which could move that first error by 0.1 eV (6%) either way. Those are all in Si, SiGe, SiC or SiO₂, and no other material's, passivant's or step's energy was checked. In 162 cases drawn at random, a wider search from another seed found a top over 0.1 eV lower in r²SCAN for 11, by up to 1.05 eV (65% of its barrier). In 124 cases, VASP's r²SCAN barrier on the same structures differed by 0.01 eV on average (0.9%).", "notes": ["In HSE06 and r²SCAN the start's H₂ is stretched, so it is bound to the site and not free."], "conventions": "The reaction energy is the end's less the start's. Each is this route's own local minimum, with the reactants or the products side by side, and their lowest form can lie well under it. Atoms keep their numbers in the clean stack, but for added ones and the site's own H, which follow those, and z runs across the layers. Each near atom is given in one periodic image, so a bond may cross the cell's edge. An IAO charge is an atom's charge in our DFT code's intrinsic atomic orbitals. This thin cell's gap is wider than the bulk's, so it can hold a carrier on atoms that it would leave in a thick layer.", "bonds_in_HSE06": {"broken": ["H321–H322"], "formed": ["Ga245–H322", "Ga249–H322", "Ga253–H321"]}, "barrier_eV": {"HSE06": 0.19, "HISS": 0.2, "r²SCAN": 0.14}, "reverse_barrier_eV": {"HSE06": 1.84, "HISS": 2.08, "r²SCAN": 1.85}, "reaction_energy_eV": {"HSE06": -1.66, "HISS": -1.88, "r²SCAN": -1.71}, "agreement_of_the_functionals": {"spread_of_the_barrier": "0.06 eV, or 32% of HSE06's barrier", "all_give_the_reaction_energy_one_sign": true}, "paths": {"HSE06": {"distance_along_it_angstrom": [0.0, 0.42, 0.88, 1.44, 2.03, 2.56, 3.08], "uncorrected_energy_eV": [0.0, 0.04, 0.19, -0.55, -1.24, -1.56, -1.66], "lengths_angstrom": {"Al209–H321": [1.89, 1.78, 1.67, 1.62, 1.68, 1.75, 1.75], "Ga245–H322": [2.79, 2.52, 2.2, 1.77, 1.63, 1.67, 1.71], "Ga249–H321": [2.55, 2.52, 2.46, 2.45, 2.38, 2.53, 2.77], "Ga249–H322": [2.18, 2.18, 2.1, 2.07, 2.0, 1.8, 1.71], "Ga253–H321": [2.55, 2.48, 2.41, 2.34, 2.03, 1.73, 1.69], "H321–H322": [0.78, 0.8, 0.98, 1.54, 1.8, 1.85, 1.84]}}, "r²SCAN": {"distance_along_it_angstrom": [0.0, 0.42, 0.8, 1.41, 1.96, 2.51, 3.03], "uncorrected_energy_eV": [0.0, 0.05, 0.14, -0.63, -1.25, -1.61, -1.71], "lengths_angstrom": {"Al209–H321": [1.85, 1.75, 1.67, 1.62, 1.68, 1.74, 1.75], "Ga245–H322": [2.74, 2.46, 2.2, 1.75, 1.61, 1.66, 1.71], "Ga249–H321": [2.54, 2.5, 2.47, 2.43, 2.37, 2.53, 2.77], "Ga249–H322": [2.17, 2.16, 2.08, 2.07, 2.0, 1.79, 1.7], "Ga253–H321": [2.54, 2.46, 2.4, 2.33, 2.03, 1.72, 1.68], "H321–H322": [0.79, 0.82, 0.97, 1.57, 1.8, 1.85, 1.85]}}}, "hydrogen's_vibrations_in_r²SCAN": {"moving_atoms_with_all_others_held": ["H321", "H322"], "harmonic_modes_per_cm": {"start": [488, 718, 919, 1020, 1184, 3434], "top": ["674i", 709, 928, 1057, 1434, 1711], "end": [592, 716, 832, 1322, 1610, 1627]}, "zero_point_energy_to_add_eV": {"barrier": {"H": -0.119, "D": -0.084}, "reverse_barrier": {"H": -0.053, "D": -0.038}, "reaction_energy": {"H": -0.066, "D": -0.047}}}, "rates": {"about": "Estimates as (kT/h) exp(−barrier/kT), with any zero-point term above, and with no entropy or tunnelling. They are for atoms that already lie as at that end, so the supply of a reactant isn't in them. A barrier under 0.15 eV has none, nor has a path with no top between its ends, or an end that is held or that lies over a dip. The isotope ratio is from the harmonic partition functions of the modes above. An error of 0.1 eV is a factor of 18 at 125 °C, and of 6 at 400 °C.", "reverse at 125 °C": {"log10_per_second": {"HSE06": -9.7, "HISS": -12.7, "r²SCAN": -9.8}, "spread_in_decades": 3.0, "rate_over_that_with_D_for_every_moving_H": 1.8}, "reverse at 400 °C": {"log10_per_second": {"HSE06": -0.2, "HISS": -2.0, "r²SCAN": -0.3}, "spread_in_decades": 1.8, "rate_over_that_with_D_for_every_moving_H": 1.5}}, "electrons_in_HSE06": {"gap of GaN, eV": 3.21, "start": {"iao_charges": {"H321": 0.0, "H322": 0.04, "Al209": 1.1, "Ga253": 0.71, "Ga249": 0.7, "Ga245": 0.54}, "localised orbitals over the valence edge of GaN": [{"eV": 0.46, "spin": "both", "filling": 1.0, "largest_shares": {"Ga245": 0.17, "H322": 0.12, "Ga249": 0.08, "H321": 0.08}}, {"eV": 3.64, "spin": "both", "filling": 0.0, "largest_shares": {"Ga249": 0.16, "Ga253": 0.14, "H322": 0.1, "Ga245": 0.06}}]}, "top": {"iao_charges": {"H321": -0.16, "H322": 0.05, "Al209": 1.05, "Ga253": 0.81, "Ga249": 0.75, "Ga245": 0.55}, "localised orbitals over the valence edge of GaN": [{"eV": 0.78, "spin": "both", "filling": 1.0, "largest_shares": {"H321": 0.18, "H322": 0.16, "Ga245": 0.13, "N261": 0.05}}, {"eV": 3.57, "spin": "both", "filling": 0.0, "largest_shares": {"H322": 0.14, "Ga253": 0.14, "Ga249": 0.13, "N232": 0.06}}]}, "end": {"iao_charges": {"H321": -0.22, "H322": -0.18, "Al209": 1.05, "Ga253": 0.79, "Ga249": 0.8, "Ga245": 0.8}, "localised orbitals over the valence edge of GaN": [{"eV": 3.96, "spin": "both", "filling": 0.0, "largest_shares": {"H322": 0.06, "Ga249": 0.05, "Ga245": 0.05, "H321": 0.04}}]}}, "ends_in_HSE06": {"start": [{"atom": "H321", "bonds_angstrom": {"H322": 0.783, "Al209": 1.887}, "bond_angles_degrees": [82.0]}, {"atom": "H322", "bonds_angstrom": {"H321": 0.783}}, {"atom": "Al209", "bonds_angstrom": {"N197": 1.843, "N201": 1.852, "N205": 1.853, "H321": 1.887}, "bond_angles_degrees": [74.7, 75.0, 117.3, 117.6, 123.0, 138.2]}, {"atom": "Ga253", "bonds_angstrom": {"N269": 1.908, "N232": 1.926, "N234": 1.953}, "bond_angles_degrees": [111.4, 111.6, 114.7]}, {"atom": "Ga249", "bonds_angstrom": {"N265": 1.91, "N229": 1.928, "N238": 1.958}, "bond_angles_degrees": [111.0, 111.2, 114.6]}, {"atom": "Ga245", "bonds_angstrom": {"N261": 1.964, "N233": 1.991, "N240": 1.992}, "bond_angles_degrees": [106.9, 107.1, 107.2]}], "end": [{"atom": "H321", "bonds_angstrom": {"Ga253": 1.689, "Al209": 1.747}, "bond_angles_degrees": [150.2]}, {"atom": "H322", "bonds_angstrom": {"Ga249": 1.706, "Ga245": 1.715}, "bond_angles_degrees": [156.8]}, {"atom": "Al209", "bonds_angstrom": {"H321": 1.747, "N205": 1.854, "N197": 1.867, "N201": 1.87}, "bond_angles_degrees": [85.3, 110.5, 111.0, 111.8, 117.7, 117.7]}, {"atom": "Ga253", "bonds_angstrom": {"H321": 1.689, "N234": 1.915, "N232": 1.918, "N269": 1.945}, "bond_angles_degrees": [96.2, 96.9, 110.6, 110.8, 118.5, 123.3]}, {"atom": "Ga249", "bonds_angstrom": {"H322": 1.706, "N265": 1.915, "N229": 1.915, "N238": 1.939}, "bond_angles_degrees": [92.7, 94.1, 110.7, 115.0, 116.1, 126.2]}, {"atom": "Ga245", "bonds_angstrom": {"H322": 1.715, "N233": 1.913, "N261": 1.914, "N240": 1.94}, "bond_angles_degrees": [92.3, 94.2, 110.7, 115.1, 116.0, 126.7]}]}, "near_atoms_in_HSE06_angstrom": {"start": {"H322": [-0.46, -0.25, -0.37], "H321": [-1.0, -0.56, -0.84], "Ga249": [0.26, -1.77, 1.02], "Al209": [0.16, 0.1, -2.17], "Ga253": [-1.43, 1.12, 1.03], "Ga245": [1.68, 0.97, 0.94], "N238": [-1.37, -2.58, 0.31], "N201": [0.22, -1.74, -2.35], "N234": [-2.94, 0.11, 0.31], "N205": [-1.41, 1.08, -2.36], "N197": [1.75, 1.02, -2.28], "N229": [1.83, -2.61, 0.3], "N232": [-1.36, 2.9, 0.29], "N240": [1.74, 2.86, 0.31], "N233": [3.34, 0.09, 0.31], "N269": [-1.37, 1.04, 2.93], "N265": [0.21, -1.69, 2.93], "Ga222": [-1.39, -2.64, -1.67], "Ga218": [-3.0, 0.13, -1.67], "Al273": [0.21, 0.13, 3.51], "Al242": [-2.96, -1.7, 0.92], "N261": [1.76, 1.02, 2.9], "Ga216": [-1.39, 2.9, -1.67], "Al241": [3.39, -1.71, 0.91], "N194": [-2.97, -1.7, -2.33], "Ga185": [0.21, -1.78, -4.31], "Ga189": [-1.45, 1.08, -4.31], "Ga181": [1.83, 1.06, -4.27], "Ga277": [1.82, -2.64, 3.51], "Ga280": [-1.39, 2.91, 3.51], "N161": [0.19, 0.12, -4.8], "Ga281": [3.38, 0.11, 3.49], "Ga254": [4.96, 1.04, 0.91]}, "top, those over 0.1 Å from the start": {"H322": [0.0, 0.0, 0.0], "H321": [-0.66, -0.29, -0.67], "Ga253": [-1.52, 1.16, 1.04]}, "end, those over 0.1 Å from the start": {"H322": [0.9, -0.29, 0.79], "H321": [-0.4, 0.5, -0.23], "Ga249": [0.3, -1.87, 1.02], "Al209": [0.1, 0.18, -1.88], "Ga253": [-1.53, 1.13, 0.86], "Ga245": [1.97, 1.03, 1.02], "N201": [0.19, -1.65, -2.23], "N233": [3.45, 0.06, 0.3], "N269": [-1.32, 1.0, 2.79], "Ga185": [0.19, -1.71, -4.23]}}, "other_routes_in_r²SCAN": ["Its top lies 0.01 eV over the given one's.", "Its top lies 0.00 eV over the given one's."], "run_times": ["r²SCAN relaxation in our DFT code (320 atoms): 90 s on 16 vCPUs (AMD EPYC).", "r²SCAN single point with a search for lower states in our DFT code, 4 runs (320 to 321 atoms): 120 to 674 s each on 32 vCPUs (AMD EPYC, Intel Xeon).", "sketches of the reaction's routes from a model of springs: 6 s on 2 vCPUs (AMD EPYC).", "searches for saddles and their ends with a learned potential, and not DFT (321 atoms): 20 s on one shared H100.", "r²SCAN single point in our DFT code, 4 runs (321 atoms): 73 to 128 s each on 16 vCPUs (AMD EPYC).", "r²SCAN relaxation of a reaction's end in our DFT code, 9 runs (321 atoms): 99 to 714 s each on 16 vCPUs (AMD EPYC, Intel Xeon, Intel Xeon Platinum 8488C).", "r²SCAN elastic band in our DFT code, 3 runs (321 atoms): 785 to 1,348 s each on 32 vCPUs (AMD EPYC, Intel Xeon).", "HSE06 relaxation in our DFT code (320 atoms): 226 s on 32 vCPUs (AMD EPYC).", "HSE06 single point with a search for lower states in our DFT code (320 atoms): 52 s on one H200.", "HSE06 relaxation of a reaction's end in our DFT code, 2 runs (321 atoms): 168 to 274 s each on 32 vCPUs (AMD EPYC).", "HSE06 elastic band in our DFT code (321 atoms): 134 s on one H100.", "HSE06 single point with a search for lower states in our DFT code, 3 runs (321 atoms): 53 to 55 s each on one H100.", "HISS single point with a search for lower states in our DFT code, 3 runs (321 atoms): 66 to 70 s each on one H100.", "HISS single point with a search for lower states in our DFT code (320 atoms): 78 s on one H200.", "r²SCAN displacements of hydrogen in our DFT code, 3 runs (321 atoms): 660 to 1,898 s each on 16 vCPUs (AMD EPYC, Intel Xeon)."]}